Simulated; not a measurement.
{"formula": "MgNiRhO4", "space_group": "Imma", "property": "electric field gradients and quadrupole couplings", "method": {"name": "r²SCAN+U (U = 2.4 eV on Ni)", "program": "our DFT code", "known_error": "In our tests on 74 crystals, none a known magnet or with a U, 83 quadrupole couplings lay typically 10% from the measured ones, but small ones can be far off, and in four salts with nearly degenerate d orbitals Fe's Mössbauer splittings were mostly 1.6 to 3 times too large."}, "notes": ["The gradients are for atoms at rest. Vzz is the tensor's principal value of largest size. A coupling is the size of eQVzz/h, for the isotope's tabulated quadrupole moment Q (Stone, IAEA, INDC(NDS)-0833, 2021). A site's number counts its element's sites in the structure's order.", "The gradient at Ni is less sure than the known error says. In our repeats of gradients over 0.3 × 10²¹ V/m² that passed our other checks, our DFT code's and VASP's sizes differed by over a quarter at 17 of 48 sites of Ni and 12 of 44 of Ir, against 4% of all others.", "The gradients are those of the magnetic state, whose order, uneven filling of the orbitals or slight distortion can give a site a gradient or an asymmetry that the structure's symmetry forbids. Where it makes a site's atoms differ, the largest is given. An NQR line leaves out the hyperfine field of that order, which would split it.", "The remaining notes are on the crystal's structure and ground state.", "r²SCAN+U can choose the wrong magnetic order, or give one to a crystal that really has none."], "caution": "Some of these results are doubtful; see the notes after them.", "structure": {"cell": {"a": 5.875, "b": 6.025, "c": 8.495}, "sites": [["Mg", "4e", 0, 0.25, 0.6358], ["Ni", "4c", 0.25, 0.25, 0.25], ["Rh", "4a", 0, 0, 0], ["O", "8h", 0, 0.0217, 0.2328], ["O", "8i", 0.2294, 0.25, 0.0028]], "relaxed_in": "r²SCAN+U (U = 2.4 eV on Ni)", "starting_structure": "a calculated one from the Alexandria database"}, "values": {"sites": {"Mg": {"Vzz_1e21_V_per_m2": -0.04}, "Ni": {"Vzz_1e21_V_per_m2": 1.5, "asymmetry": 0.53, "isotope": "61Ni", "quadrupole_coupling_size_MHz": 5.86, "highest_NQR_line_MHz": 3.06}, "Rh": {"Vzz_1e21_V_per_m2": -7.53, "asymmetry": 0.39}, "O1": {"Vzz_1e21_V_per_m2": 3.36, "asymmetry": 0.91, "isotope": "17O", "quadrupole_coupling_size_MHz": 2.08, "highest_NQR_line_MHz": 0.559}, "O2": {"Vzz_1e21_V_per_m2": -5.12, "asymmetry": 0.65, "isotope": "17O", "quadrupole_coupling_size_MHz": 3.17, "highest_NQR_line_MHz": 0.888}}}, "ground_state": {"method": "r²SCAN+U", "program": "our DFT code", "energy_above_hull_meV_per_atom": 50, "magnetic_order": "ferrimagnetic"}, "notes_on_the_results": {"notes": ["At Ni, Rh, O1 and O2, a coarser mesh of k-points may change the gradient by up to a quarter, or by 0.04 × 10²¹ V/m² where it is small.", "At Mg the asymmetry comes out as 0.71, with Vzz along c, and 25Mg's coupling and highest NQR line as 0.171 and 0.047 MHz. Only Vzz is given as a value, and it shows only that the gradient is near zero, since in a metal so small a one may be mostly the k-mesh's noise.", "Where the asymmetry is near 1, Vzz's sign and axis say little.", "The remaining notes are on the crystal's structure and ground state.", "The electrons with a U may settle in several states, and this is the lowest that a search found in this cell.", "The crystal comes out as a metal with its U, which suits insulators: a U favours moments, and an order of charges or orbitals that would open a gap can be missed.", "The ground state leaves out spin–orbit coupling, which is strong on Rh, and can change or remove the moments, and with them the order and any gap."]}, "run_times": {"this_property": ["Our DFT code, r²SCAN+U single point with electric field gradients, 2 runs (14 atoms, spin-polarised): 36 s (576 k-points) and 60 s (1,296 k-points) on 16 vCPUs (AMD EPYC)."]}}